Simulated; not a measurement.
{"formula": "GdFeGeO5", "space_group": "Pbam", "property": "magnetic ground state among collinear orders", "method": {"name": "r²SCAN+U (U = 2.5 eV on Fe)", "program": "dft", "known_error": "On oxides and halides with a U in our tests, it told rightly whether a magnet has a net moment or is an antiferromagnet in 158 of 184, missed measured ordered moments by 0.3 μB on average, and gave an order to 10 of 11 that really have none. Its competing phases and elements may have used any of our builds. Put on one zero, their energies agreed within 0.13 meV per atom in nine of ten, but about one magnetic run in fifty ended in another state."}, "notes": ["The moments are spins alone, and a site's is that within a sphere whose radius is about 0.4 of its atom's shortest bond.", "A label such as O2 counts that element's sites, in the structure's order.", "In our tests on oxides, the gap in r²SCAN with a U missed measured ones by 0.5 eV on average, and was about as often too wide as too narrow."], "caution": "Some of these results are doubtful; see the notes after them.", "structure": {"cell": {"a": 7.44, "b": 8.556, "c": 5.762}, "sites": [["Gd", "4g", 0.1424, 0.3249, 0], ["Fe", "4e", 0, 0, 0.2515], ["Ge", "4h", 0.1144, 0.642, 0.5], ["O", "4f", 0, 0.5, 0.2905], ["O", "4g", 0.1712, 0.0524, 0], ["O", "4h", 0.1626, 0.077, 0.5], ["O", "8i", 0.1061, 0.7801, 0.256]], "relaxed_in": "r²SCAN+U (U = 2.5 eV on Fe)", "starting_structure": "a guess, made by putting other elements into another crystal's structure, and relaxing or resizing it with learned potentials"}, "values": {"magnetic_order": "antiferromagnetic", "kind_of_order_is_decided_in_this_method": true, "net_moment_μB_per_formula_unit": 0.0, "site_moments_μB": {"Gd": [6.88, -6.88], "Fe": [3.98, -3.98], "O2": [0.25, -0.25], "O3": [0.15, -0.15], "O4": [0.08, -0.08]}, "list_of_orders": [{"order": "the ground state's order (spins opposed in none of the Fe–Fe pairs at 2.86 Å, all at 5.67 Å, none of the Gd–Gd pairs at 3.67 Å and all at 3.94 Å)", "energy_meV_per_magnetic_atom": -11.3}, {"order": "spins opposed in all of the Fe–Fe pairs at 2.86 Å, none at 5.67 Å, none of the Gd–Gd pairs at 3.67 Å and none at 3.94 Å", "energy_meV_per_magnetic_atom": -10.8}, {"order": "spins opposed in none of the Fe–Fe pairs at 2.86 Å, all at 5.67 Å, half of the Gd–Gd pairs at 3.67 Å and half at 3.94 Å", "energy_meV_per_magnetic_atom": -10.4}, {"order": "Fe opposed to Gd", "energy_meV_per_magnetic_atom": -7.3}, {"order": "parallel spins", "energy_meV_per_magnetic_atom": 0}]}, "ground_state": {"method": "r²SCAN+U", "program": "dft", "energy_above_hull_meV_per_atom": 12}, "notes_on_the_results": {"notes": ["By their coarse meshes of k-points, the list's energies can be several meV off.", "Fe spins are parallel out to 2.90 Å, and opposed in all of the Fe–Fe pairs at 5.67 Å and in none at 5.76 Å. Gd spins are parallel out to 3.67 Å, and opposed in all of the Gd–Gd pairs at 3.93 Å and in all at 4.57 Å. The spins form alternating (100) layers, 1.1 to 1.6 Å apart.", "This is the lowest state found from 44 collinear starts. The list's distances and energies, per Gd or Fe atom, are from rougher runs with fewer k-points, on the structure relaxed from parallel spins. With the two compared states relaxed and with the full k-points, this state lies 11.5 meV per Gd or Fe atom below parallel spins. In rougher runs, whose k-points may differ, another magnetic order lies only 0.5 meV per Gd or Fe atom above the one that is given, and has a gap in r²SCAN+U that is about 0.6 eV wider. The list leaves out further states, from −9.6 up."]}}